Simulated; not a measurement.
{"material": "amorphous La₀.₆Al₀.₄O₁.₅ on GaN", "family": "amorphous insulators on GaN and silicon carbide", "design": {"channel": "GaN", "host": "La", "guest": "Al", "share": 0.4, "nitrogen": 0}, "what": "one periodic stack of amorphous La₀.₆Al₀.₄O₁.₅ and GaN(0001), with two interfaces", "formula": "Al17Ga120La25H18N120O72", "method": "Quenched from the melt with the learned potential PET-MAD, and partly relaxed in r²SCAN with the channel's inner planes held. The barriers use this stack's line-up, HSE06 edges for the channel, and dielectric-dependent PBE0 edges for the vibrating glass. The channel is two mirrored halves, whose backs are capped with hydrogen and face each other across a gap.", "check_against_measurements": {"summary": "Barriers for holes were compared with 18 photoemission values from three groups, mostly of simple oxides on GaN. A change of insulator within one group's values was 0.63 eV off, against 1.03 eV for predicting no change, but among the metal oxides alone it was hardly better than predicting no change. Barriers for electrons failed the same check (1.6 eV off, no better than no change), and oxynitrides, the interface's own dipole and the other properties are unchecked.", "properties": {"barrier for holes": {"bar": "missed, with an error in a change of 0.63 eV, where 0.5 was allowed and predicting no change gives 1.03", "least_change_taken_as_resolved": "0.65 eV"}}, "failed": {"barrier for electrons": "an error in a change of 1.63 eV, against a bar of 0.50 and 1.60 for predicting no change"}}, "known_limit": "Against 12 measured cases on GaN and SiC, ten of this method's conduction edges were within about 0.8 eV, as often high as low. MgO's was about 3 eV too low, and that of an oxide of Al and Ti 1.5 eV too high. So a change in the barrier for electrons between insulators was no better than predicting none.", "caveats": ["By our own rule, a cell is partly crystallised if its cations' strongest Bragg peak is over half a perfect crystal's. Glassy ones have 0.15 to 0.4 of it, and some lie between.", "The hybrid's gaps of these glasses can miss those of real films by about 2 eV either way. Silica's is 9.9 eV against a measured 8.9 (Afanas'ev and Stesmans, 2000), and MgO's barriers on GaN are 2.3 eV for holes and 0.1 for electrons, against a measured 1.2 and 2.8 (Supardan and colleagues, 2019)."], "against_photoemission": "This very pair wasn't compared. In the check's La₂O₃ on GaN, the barrier for holes is 0.97 eV below one group's measured value. This design may miss by another amount.", "quench_ps": 13.8, "partly_crystallised": false, "strongest_bragg_peak_of_the_cations": 0.231, "barriers_ev": {"electrons": 2.003, "holes": 0.811}, "r2scan_gap_at_one_k_point_ev": 2.369, "largest_force_left_ev_angstrom": 0.043, "structure_from_learned_potential": {"lattice_angstrom": [[9.567, 5.524, 0.0], [-9.567, 5.524, 0.0], [0.0, 0.0, 46.346]], "sites_fractional": [["Ga", 0.0041, 0.4956, 0.6049], ["Ga", 0.1674, 0.8322, 0.6052], ["Ga", 0.9974, 0.992, 0.6088], ["Ga", 0.1704, 0.3302, 0.6027], ["Ga", 0.3359, 0.6668, 0.6007], ["Ga", 0.3339, 0.1609, 0.6065], ["Ga", 0.5032, 0.4995, 0.6046], ["Ga", 0.6687, 0.8291, 0.6041], ["Ga", 0.4996, 0.9954, 0.6046], ["Ga", 0.6718, 0.3298, 0.6058], ["Ga", 0.839, 0.6585, 0.6043], ["Ga", 0.8404, 0.1651, 0.6036], ["N", 0.1655, 0.664, 0.591], ["N", 0.3348, 0.9976, 0.591], ["N", 0.1653, 0.1596, 0.5928], ["N", 0.3372, 0.4984, 0.5903], ["N", 0.504, 0.8322, 0.59], ["N", 0.503, 0.3308, 0.5929], ["N", 0.6716, 0.6619, 0.5916], ["N", 0.8369, 0.9965, 0.5915], ["N", 0.6689, 0.1623, 0.5924], ["N", 0.837, 0.4925, 0.5906], ["N", 0.001, 0.8302, 0.5919], ["N", 0.0048, 0.3322, 0.5903], ["Ga", 0.1654, 0.6665, 0.5488], ["Ga", 0.3334, 0.9998, 0.5492], ["Ga", 0.1659, 0.1642, 0.5499], ["Ga", 0.334, 0.4994, 0.5483], ["Ga", 0.5014, 0.8342, 0.5483], ["Ga", 0.5002, 0.3325, 0.5499], ["Ga", 0.6674, 0.6659, 0.5492], ["Ga", 0.8346, 0.9994, 0.5494], ["Ga", 0.6668, 0.1662, 0.5495], ["Ga", 0.8336, 0.4988, 0.5489], ["Ga", 0.0002, 0.8336, 0.5496], ["Ga", 0.0004, 0.3336, 0.5485], ["N", 0.0, 0.5, 0.5355], ["N", 0.1667, 0.8333, 0.5355], ["N", 0.0, 0.0, 0.5355], ["N", 0.1667, 0.3333, 0.5355], ["N", 0.3333, 0.6667, 0.5355], ["N", 0.3333, 0.1667, 0.5355], ["N", 0.5, 0.5, 0.5355], ["N", 0.6667, 0.8333, 0.5355], ["N", 0.5, 0.0, 0.5355], ["N", 0.6667, 0.3333, 0.5355], ["N", 0.8333, 0.6667, 0.5355], ["N", 0.8333, 0.1667, 0.5355], ["Ga", 0.0, 0.5, 0.4933], ["Ga", 0.1667, 0.8333, 0.4933], ["Ga", 0.0, 0.0, 0.4933], ["Ga", 0.1667, 0.3333, 0.4933], ["Ga", 0.3333, 0.6667, 0.4933], ["Ga", 0.3333, 0.1667, 0.4933], ["Ga", 0.5, 0.5, 0.4933], ["Ga", 0.6667, 0.8333, 0.4933], ["Ga", 0.5, 0.0, 0.4933], ["Ga", 0.6667, 0.3333, 0.4933], ["Ga", 0.8333, 0.6667, 0.4933], ["Ga", 0.8333, 0.1667, 0.4933], ["N", 0.1667, 0.6667, 0.4795], ["N", 0.3333, 1.0, 0.4795], ["N", 0.1667, 0.1667, 0.4795], ["N", 0.3333, 0.5, 0.4795], ["N", 0.5, 0.8333, 0.4795], ["N", 0.5, 0.3333, 0.4795], ["N", 0.6667, 0.6667, 0.4795], ["N", 0.8333, 1.0, 0.4795], ["N", 0.6667, 0.1667, 0.4795], ["N", 0.8333, 0.5, 0.4795], ["N", 0.0, 0.8333, 0.4795], ["N", 1.0, 0.3333, 0.4795], ["Ga", 0.1667, 0.6667, 0.4373], ["Ga", 0.3333, 1.0, 0.4373], ["Ga", 0.1667, 0.1667, 0.4373], ["Ga", 0.3333, 0.5, 0.4373], ["Ga", 0.5, 0.8333, 0.4373], ["Ga", 0.5, 0.3333, 0.4373], ["Ga", 0.6667, 0.6667, 0.4373], ["Ga", 0.8333, 1.0, 0.4373], ["Ga", 0.6667, 0.1667, 0.4373], ["Ga", 0.8333, 0.5, 0.4373], ["Ga", 0.0, 0.8333, 0.4373], ["Ga", 1.0, 0.3333, 0.4373], ["N", 0.0, 0.5, 0.4235], ["N", 0.1667, 0.8333, 0.4235], ["N", 0.0, 0.0, 0.4235], ["N", 0.1667, 0.3333, 0.4235], ["N", 0.3333, 0.6667, 0.4235], ["N", 0.3333, 0.1667, 0.4235], ["N", 0.5, 0.5, 0.4235], ["N", 0.6667, 0.8333, 0.4235], ["N", 0.5, 0.0, 0.4235], ["N", 0.6667, 0.3333, 0.4235], ["N", 0.8333, 0.6667, 0.4235], ["N", 0.8333, 0.1667, 0.4235], ["Ga", 0.0, 0.5, 0.3812], ["Ga", 0.1667, 0.8333, 0.3812], ["Ga", 0.0, 0.0, 0.3812], ["Ga", 0.1667, 0.3333, 0.3812], ["Ga", 0.3333, 0.6667, 0.3812], ["Ga", 0.3333, 0.1667, 0.3812], ["Ga", 0.5, 0.5, 0.3812], ["Ga", 0.6667, 0.8333, 0.3812], ["Ga", 0.5, 0.0, 0.3812], ["Ga", 0.6667, 0.3333, 0.3812], ["Ga", 0.8333, 0.6667, 0.3812], ["Ga", 0.8333, 0.1667, 0.3812], ["N", 0.1667, 0.6667, 0.3674], ["N", 0.3333, 1.0, 0.3674], ["N", 0.1667, 0.1667, 0.3674], ["N", 0.3333, 0.5, 0.3674], ["N", 0.5, 0.8333, 0.3674], ["N", 0.5, 0.3333, 0.3674], ["N", 0.6667, 0.6667, 0.3674], ["N", 0.8333, 1.0, 0.3674], ["N", 0.6667, 0.1667, 0.3674], ["N", 0.8333, 0.5, 0.3674], ["N", 0.0, 0.8333, 0.3674], ["N", 1.0, 0.3333, 0.3674], ["H", 0.3333, 1.0, 0.3454], ["H", 0.1667, 0.1667, 0.3454], ["H", 0.3333, 0.5, 0.3454], ["H", 0.5, 0.8333, 0.3454], ["H", 0.6667, 0.6667, 0.3454], ["H", 0.6667, 0.1667, 0.3454], ["H", 0.8333, 0.5, 0.3454], ["H", 0.0, 0.8333, 0.3454], ["H", 1.0, 0.3333, 0.3454], ["Ga", 0.9993, 0.5066, 0.9967], ["Ga", 0.1681, 0.8369, 0.0087], ["Ga", 0.0073, 0.012, 0.0], ["Ga", 0.1705, 0.3399, 0.9966], ["Ga", 0.3377, 0.6739, 0.9973], ["Ga", 0.3308, 0.1721, 0.0018], ["Ga", 0.5119, 0.5024, 0.0008], ["Ga", 0.6717, 0.8358, 0.0022], ["Ga", 0.4998, 0.0049, 0.0005], ["Ga", 0.6641, 0.3305, 0.0009], ["Ga", 0.8379, 0.6778, 0.0003], ["Ga", 0.8318, 0.1659, 0.0007], ["N", 0.1681, 0.6682, 0.013], ["N", 0.3339, 0.0043, 0.0152], ["N", 0.168, 0.1765, 0.0143], ["N", 0.3398, 0.5064, 0.0115], ["N", 0.5023, 0.8381, 0.0129], ["N", 0.5007, 0.3329, 0.0153], ["N", 0.6719, 0.6708, 0.0155], ["N", 0.8379, 0.0036, 0.0149], ["N", 0.6667, 0.1674, 0.0149], ["N", 0.8326, 0.5046, 0.012], ["N", 0.0036, 0.8415, 0.0149], ["N", 0.0022, 0.3402, 0.0116], ["Ga", 0.1667, 0.6639, 0.0564], ["Ga", 0.3356, 0.0025, 0.0575], ["Ga", 0.1665, 0.1684, 0.0561], ["Ga", 0.3339, 0.5002, 0.0548], ["Ga", 0.5, 0.8335, 0.0556], ["Ga", 0.5005, 0.3337, 0.0567], ["Ga", 0.667, 0.6668, 0.0569], ["Ga", 0.834, 0.0007, 0.0565], ["Ga", 0.667, 0.1669, 0.0565], ["Ga", 0.8334, 0.5004, 0.0552], ["Ga", 0.9982, 0.8344, 0.0573], ["Ga", 0.0009, 0.3341, 0.0548], ["N", 0.0, 0.5, 0.0698], ["N", 0.1667, 0.8333, 0.0698], ["N", 0.0, 0.0, 0.0698], ["N", 0.1667, 0.3333, 0.0698], ["N", 0.3333, 0.6667, 0.0698], ["N", 0.3333, 0.1667, 0.0698], ["N", 0.5, 0.5, 0.0698], ["N", 0.6667, 0.8333, 0.0698], ["N", 0.5, 0.0, 0.0698], ["N", 0.6667, 0.3333, 0.0698], ["N", 0.8333, 0.6667, 0.0698], ["N", 0.8333, 0.1667, 0.0698], ["Ga", 0.0, 0.5, 0.1121], ["Ga", 0.1667, 0.8333, 0.1121], ["Ga", 0.0, 0.0, 0.1121], ["Ga", 0.1667, 0.3333, 0.1121], ["Ga", 0.3333, 0.6667, 0.1121], ["Ga", 0.3333, 0.1667, 0.1121], ["Ga", 0.5, 0.5, 0.1121], ["Ga", 0.6667, 0.8333, 0.1121], ["Ga", 0.5, 0.0, 0.1121], ["Ga", 0.6667, 0.3333, 0.1121], ["Ga", 0.8333, 0.6667, 0.1121], ["Ga", 0.8333, 0.1667, 0.1121], ["N", 0.1667, 0.6667, 0.1259], ["N", 0.3333, 1.0, 0.1259], ["N", 0.1667, 0.1667, 0.1259], ["N", 0.3333, 0.5, 0.1259], ["N", 0.5, 0.8333, 0.1259], ["N", 0.5, 0.3333, 0.1259], ["N", 0.6667, 0.6667, 0.1259], ["N", 0.8333, 1.0, 0.1259], ["N", 0.6667, 0.1667, 0.1259], ["N", 0.8333, 0.5, 0.1259], ["N", 0.0, 0.8333, 0.1259], ["N", 1.0, 0.3333, 0.1259], ["Ga", 0.1667, 0.6667, 0.1681], ["Ga", 0.3333, 1.0, 0.1681], ["Ga", 0.1667, 0.1667, 0.1681], ["Ga", 0.3333, 0.5, 0.1681], ["Ga", 0.5, 0.8333, 0.1681], ["Ga", 0.5, 0.3333, 0.1681], ["Ga", 0.6667, 0.6667, 0.1681], ["Ga", 0.8333, 1.0, 0.1681], ["Ga", 0.6667, 0.1667, 0.1681], ["Ga", 0.8333, 0.5, 0.1681], ["Ga", 0.0, 0.8333, 0.1681], ["Ga", 1.0, 0.3333, 0.1681], ["N", 0.0, 0.5, 0.1819], ["N", 0.1667, 0.8333, 0.1819], ["N", 0.0, 0.0, 0.1819], ["N", 0.1667, 0.3333, 0.1819], ["N", 0.3333, 0.6667, 0.1819], ["N", 0.3333, 0.1667, 0.1819], ["N", 0.5, 0.5, 0.1819], ["N", 0.6667, 0.8333, 0.1819], ["N", 0.5, 0.0, 0.1819], ["N", 0.6667, 0.3333, 0.1819], ["N", 0.8333, 0.6667, 0.1819], ["N", 0.8333, 0.1667, 0.1819], ["Ga", 0.0, 0.5, 0.2242], ["Ga", 0.1667, 0.8333, 0.2242], ["Ga", 0.0, 0.0, 0.2242], ["Ga", 0.1667, 0.3333, 0.2242], ["Ga", 0.3333, 0.6667, 0.2242], ["Ga", 0.3333, 0.1667, 0.2242], ["Ga", 0.5, 0.5, 0.2242], ["Ga", 0.6667, 0.8333, 0.2242], ["Ga", 0.5, 0.0, 0.2242], ["Ga", 0.6667, 0.3333, 0.2242], ["Ga", 0.8333, 0.6667, 0.2242], ["Ga", 0.8333, 0.1667, 0.2242], ["N", 0.1667, 0.6667, 0.238], ["N", 0.3333, 1.0, 0.238], ["N", 0.1667, 0.1667, 0.238], ["N", 0.3333, 0.5, 0.238], ["N", 0.5, 0.8333, 0.238], ["N", 0.5, 0.3333, 0.238], ["N", 0.6667, 0.6667, 0.238], ["N", 0.8333, 1.0, 0.238], ["N", 0.6667, 0.1667, 0.238], ["N", 0.8333, 0.5, 0.238], ["N", 0.0, 0.8333, 0.238], ["N", 1.0, 0.3333, 0.238], ["H", 0.3333, 1.0, 0.26], ["H", 0.1667, 0.1667, 0.26], ["H", 0.3333, 0.5, 0.26], ["H", 0.5, 0.8333, 0.26], ["H", 0.6667, 0.6667, 0.26], ["H", 0.6667, 0.1667, 0.26], ["H", 0.8333, 0.5, 0.26], ["H", 0.0, 0.8333, 0.26], ["H", 1.0, 0.3333, 0.26], ["O", 0.8511, 0.6252, 0.6433], ["O", 0.9323, 0.3367, 0.85], ["O", 0.9911, 0.4645, 0.6465], ["O", 0.3819, 0.7016, 0.7401], ["O", 0.6489, 0.9112, 0.7654], ["Al", 0.3328, 0.5199, 0.6554], ["O", 0.1313, 0.5753, 0.8219], ["La", 0.958, 0.6698, 0.7393], ["O", 0.8085, 0.1438, 0.9617], ["O", 0.4787, 0.017, 0.9609], ["O", 0.6721, 0.8245, 0.6432], ["O", 0.4858, 0.9646, 0.6444], ["O", 0.3299, 0.1066, 0.7895], ["La", 0.8724, 0.9449, 0.7471], ["O", 0.3382, 0.1567, 0.6459], ["O", 0.127, 0.8285, 0.8399], ["La", 0.4003, 0.5287, 0.9353], ["La", 0.7907, 0.7563, 0.6734], ["La", 0.7515, 0.5116, 0.9361], ["O", 0.6965, 0.8439, 0.7072], ["O", 0.8761, 0.1783, 0.6431], ["O", 0.51, 0.4026, 0.7869], ["O", 0.6426, 0.3015, 0.961], ["La", 0.877, 0.716, 0.8122], ["O", 0.1763, 0.3468, 0.9564], ["La", 0.8488, 0.3028, 0.7342], ["O", 0.8667, 0.0335, 0.8125], ["La", 0.963, 0.3169, 0.9325], ["Al", 0.2301, 0.7646, 0.8241], ["O", 0.025, 0.5265, 0.8942], ["Al", 0.7461, 0.7787, 0.8867], ["O", 0.6802, 0.1199, 0.7094], ["O", 0.1032, 0.5567, 0.7313], ["O", 0.3716, 0.4308, 0.8372], ["O", 0.4386, 0.8997, 0.8998], ["O", 0.4432, 0.182, 0.9121], ["La", 0.4961, 0.9556, 0.7386], ["Al", 0.2013, 0.3419, 0.71], ["O", 0.3385, 0.6896, 0.9576], ["O", 0.8416, 0.4899, 0.6983], ["O", 0.9337, 0.5672, 0.7841], ["La", 0.6905, 0.0098, 0.6703], ["O", 0.1276, 0.8777, 0.9043], ["Al", 0.0662, 0.8862, 0.8699], ["La", 0.1957, 0.7245, 0.9215], ["O", 0.6514, 0.6201, 0.9052], ["O", 0.8393, 0.5003, 0.8375], ["O", 0.3443, 0.3721, 0.898], ["O", 0.3814, 0.7859, 0.8421], ["La", 0.6186, 0.2516, 0.8039], ["O", 0.8755, 0.3103, 0.7924], ["O", 0.2651, 0.2288, 0.6997], ["La", 0.5071, 0.338, 0.6732], ["La", 0.2478, 0.1846, 0.8253], ["La", 0.2184, 0.5297, 0.7756], ["O", 0.2963, 0.9945, 0.7364], ["O", 0.049, 0.8801, 0.773], ["La", 0.5432, 0.4394, 0.8707], ["O", 0.1894, 0.833, 0.6446], ["O", 0.2769, 0.8245, 0.7878], ["O", 0.1195, 0.2978, 0.8088], ["Al", 0.8506, 0.4822, 0.6609], ["O", 0.6955, 0.8323, 0.9629], ["O", 0.5578, 0.504, 0.9626], ["O", 0.1795, 0.3677, 0.6428], ["O", 0.8366, 0.9121, 0.9125], ["O", 0.9517, 0.1785, 0.7562], ["O", 0.0296, 0.292, 0.6961], ["O", 0.6282, 0.8308, 0.8718], ["O", 0.3296, 0.1671, 0.9626], ["Al", 0.0169, 0.3234, 0.6593], ["O", 0.7736, 0.7084, 0.7617], ["Al", 0.9497, 0.198, 0.7944], ["La", 0.194, 0.1429, 0.9181], ["O", 0.9931, 0.525, 0.957], ["Al", 0.8592, 0.8684, 0.9479], ["Al", 0.496, 0.5211, 0.8097], ["O", 0.4776, 0.5027, 0.6454], ["La", 0.4047, 0.2566, 0.7468], ["O", 0.2949, 0.5173, 0.6922], ["Al", 0.9474, 0.4641, 0.8143], ["La", 0.6315, 0.9635, 0.9342], ["La", 0.6095, 0.8695, 0.8131], ["Al", 0.4766, 0.1685, 0.9483], ["O", 0.3221, 0.7984, 0.693], ["O", 0.2731, 0.3931, 0.7448], ["O", 0.8694, 0.7219, 0.9606], ["La", 0.5513, 0.6333, 0.7421], ["O", 0.4731, 0.2345, 0.8443], ["O", 0.6924, 0.3405, 0.646], ["O", 0.9865, 0.9586, 0.6482], ["O", 0.6463, 0.6326, 0.8292], ["O", 0.3341, 0.668, 0.6414], ["La", 0.1847, 0.4436, 0.8624], ["Al", 0.2618, 0.6411, 0.7121], ["La", 0.8832, 0.0977, 0.8654], ["O", 0.1139, 0.0648, 0.8656], ["O", 0.7252, 0.3867, 0.8903], ["Al", 0.2295, 0.9434, 0.7725], ["O", 0.0115, 0.014, 0.9603], ["O", 0.7555, 0.1373, 0.9], ["La", 0.1696, 0.9958, 0.6797], ["O", 0.0587, 0.2533, 0.895], ["O", 0.9694, 0.8511, 0.7081], ["O", 0.3322, 0.6276, 0.8943], ["O", 0.8815, 0.798, 0.8637], ["O", 0.5514, 0.4541, 0.7152], ["Al", 0.4484, 0.7818, 0.876], ["La", 0.5517, 0.1224, 0.8765], ["Al", 0.3304, 0.8159, 0.656], ["O", 0.6031, 0.2091, 0.7561], ["O", 0.6258, 0.0765, 0.8307], ["O", 0.4507, 0.627, 0.7902], ["Al", 0.8794, 0.4406, 0.8705]]}, "structure_after_r2scan": {"lattice_angstrom": [[9.567, 5.524, 0.0], [-9.567, 5.524, 0.0], [0.0, 0.0, 46.346]], "sites_fractional": [["Ga", 0.0004, 0.4953, 0.6052], ["Ga", 0.1638, 0.8319, 0.6052], ["Ga", 0.9942, 0.991, 0.6092], ["Ga", 0.1668, 0.3298, 0.6033], ["Ga", 0.3333, 0.6663, 0.6013], ["Ga", 0.3312, 0.1604, 0.6074], ["Ga", 0.4994, 0.499, 0.6054], ["Ga", 0.6659, 0.8292, 0.6045], ["Ga", 0.4966, 0.9949, 0.6048], ["Ga", 0.668, 0.3291, 0.6059], ["Ga", 0.8355, 0.6585, 0.6043], ["Ga", 0.8371, 0.1644, 0.6039], ["N", 0.1631, 0.6633, 0.5911], ["N", 0.3325, 0.9978, 0.5911], ["N", 0.1631, 0.1599, 0.5932], ["N", 0.334, 0.4978, 0.5906], ["N", 0.501, 0.8315, 0.59], ["N", 0.4996, 0.3307, 0.593], ["N", 0.6678, 0.6613, 0.5918], ["N", 0.8344, 0.9965, 0.5915], ["N", 0.6661, 0.1617, 0.5923], ["N", 0.8343, 0.4921, 0.5906], ["N", 0.9979, 0.8297, 0.5917], ["N", 0.0018, 0.3321, 0.5904], ["Ga", 0.1651, 0.6664, 0.5491], ["Ga", 0.3332, 0.0001, 0.5495], ["Ga", 0.1657, 0.1643, 0.5504], ["Ga", 0.3337, 0.4994, 0.5486], ["Ga", 0.5011, 0.8341, 0.5486], ["Ga", 0.4997, 0.3327, 0.5502], ["Ga", 0.6669, 0.6659, 0.5495], ["Ga", 0.8345, 0.9995, 0.5497], ["Ga", 0.6664, 0.1661, 0.5497], ["Ga", 0.8335, 0.4989, 0.5491], ["Ga", 0.9999, 0.8337, 0.5498], ["Ga", 0.0002, 0.3337, 0.5488], ["N", 0.0, 0.5, 0.5355], ["N", 0.1667, 0.8333, 0.5355], ["N", 0.0, 0.0, 0.5355], ["N", 0.1667, 0.3333, 0.5355], ["N", 0.3333, 0.6667, 0.5355], ["N", 0.3333, 0.1667, 0.5355], ["N", 0.5, 0.5, 0.5355], ["N", 0.6667, 0.8333, 0.5355], ["N", 0.5, 0.0, 0.5355], ["N", 0.6667, 0.3333, 0.5355], ["N", 0.8333, 0.6667, 0.5355], ["N", 0.8333, 0.1667, 0.5355], ["Ga", 0.0, 0.5, 0.4933], ["Ga", 0.1667, 0.8333, 0.4933], ["Ga", 0.0, 0.0, 0.4933], ["Ga", 0.1667, 0.3333, 0.4933], ["Ga", 0.3333, 0.6667, 0.4933], ["Ga", 0.3333, 0.1667, 0.4933], ["Ga", 0.5, 0.5, 0.4933], ["Ga", 0.6667, 0.8333, 0.4933], ["Ga", 0.5, 0.0, 0.4933], ["Ga", 0.6667, 0.3333, 0.4933], ["Ga", 0.8333, 0.6667, 0.4933], ["Ga", 0.8333, 0.1667, 0.4933], ["N", 0.1667, 0.6667, 0.4795], ["N", 0.3333, 1.0, 0.4795], ["N", 0.1667, 0.1667, 0.4795], ["N", 0.3333, 0.5, 0.4795], ["N", 0.5, 0.8333, 0.4795], ["N", 0.5, 0.3333, 0.4795], ["N", 0.6667, 0.6667, 0.4795], ["N", 0.8333, 1.0, 0.4795], ["N", 0.6667, 0.1667, 0.4795], ["N", 0.8333, 0.5, 0.4795], ["N", 0.0, 0.8333, 0.4795], ["N", 1.0, 0.3333, 0.4795], ["Ga", 0.1667, 0.6667, 0.4373], ["Ga", 0.3333, 1.0, 0.4373], ["Ga", 0.1667, 0.1667, 0.4373], ["Ga", 0.3333, 0.5, 0.4373], ["Ga", 0.5, 0.8333, 0.4373], ["Ga", 0.5, 0.3333, 0.4373], ["Ga", 0.6667, 0.6667, 0.4373], ["Ga", 0.8333, 1.0, 0.4373], ["Ga", 0.6667, 0.1667, 0.4373], ["Ga", 0.8333, 0.5, 0.4373], ["Ga", 0.0, 0.8333, 0.4373], ["Ga", 1.0, 0.3333, 0.4373], ["N", 0.0, 0.5, 0.4235], ["N", 0.1667, 0.8333, 0.4235], ["N", 0.0, 0.0, 0.4235], ["N", 0.1667, 0.3333, 0.4235], ["N", 0.3333, 0.6667, 0.4235], ["N", 0.3333, 0.1667, 0.4235], ["N", 0.5, 0.5, 0.4235], ["N", 0.6667, 0.8333, 0.4235], ["N", 0.5, 0.0, 0.4235], ["N", 0.6667, 0.3333, 0.4235], ["N", 0.8333, 0.6667, 0.4235], ["N", 0.8333, 0.1667, 0.4235], ["Ga", 0.0, 0.5, 0.3812], ["Ga", 0.1667, 0.8333, 0.3812], ["Ga", 0.0, 0.0, 0.3812], ["Ga", 0.1667, 0.3333, 0.3812], ["Ga", 0.3333, 0.6667, 0.3812], ["Ga", 0.3333, 0.1667, 0.3812], ["Ga", 0.5, 0.5, 0.3812], ["Ga", 0.6667, 0.8333, 0.3812], ["Ga", 0.5, 0.0, 0.3812], ["Ga", 0.6667, 0.3333, 0.3812], ["Ga", 0.8333, 0.6667, 0.3812], ["Ga", 0.8333, 0.1667, 0.3812], ["N", 0.1667, 0.6667, 0.3674], ["N", 0.3333, 1.0, 0.3674], ["N", 0.1667, 0.1667, 0.3674], ["N", 0.3333, 0.5, 0.3674], ["N", 0.5, 0.8333, 0.3674], ["N", 0.5, 0.3333, 0.3674], ["N", 0.6667, 0.6667, 0.3674], ["N", 0.8333, 1.0, 0.3674], ["N", 0.6667, 0.1667, 0.3674], ["N", 0.8333, 0.5, 0.3674], ["N", 0.0, 0.8333, 0.3674], ["N", 1.0, 0.3333, 0.3674], ["H", 0.3333, 1.0, 0.3454], ["H", 0.1667, 0.1667, 0.3454], ["H", 0.3333, 0.5, 0.3454], ["H", 0.5, 0.8333, 0.3454], ["H", 0.6667, 0.6667, 0.3454], ["H", 0.6667, 0.1667, 0.3454], ["H", 0.8333, 0.5, 0.3454], ["H", 0.0, 0.8333, 0.3454], ["H", 1.0, 0.3333, 0.3454], ["Ga", 0.9963, 0.5053, 0.9968], ["Ga", 0.1669, 0.8373, 0.0081], ["Ga", 0.0045, 0.0111, 0.9996], ["Ga", 0.1669, 0.3388, 0.9963], ["Ga", 0.3351, 0.6739, 0.9973], ["Ga", 0.3282, 0.1717, 0.0021], ["Ga", 0.5087, 0.5019, 0.0005], ["Ga", 0.6692, 0.8354, 0.0019], ["Ga", 0.4981, 0.0046, 0.0006], ["Ga", 0.6611, 0.3297, 0.0006], ["Ga", 0.8356, 0.677, 0.9999], ["Ga", 0.8292, 0.1649, 0.0003], ["N", 0.1655, 0.6678, 0.0132], ["N", 0.3324, 0.0043, 0.0154], ["N", 0.1649, 0.1757, 0.0143], ["N", 0.3369, 0.5056, 0.0115], ["N", 0.5005, 0.8379, 0.0132], ["N", 0.4987, 0.333, 0.0154], ["N", 0.6698, 0.6704, 0.0153], ["N", 0.8359, 0.0031, 0.0149], ["N", 0.6651, 0.1676, 0.015], ["N", 0.8298, 0.504, 0.0122], ["N", 0.0019, 0.841, 0.0146], ["N", 0.9993, 0.339, 0.0118], ["Ga", 0.1665, 0.6641, 0.0561], ["Ga", 0.3353, 0.0023, 0.0573], ["Ga", 0.1658, 0.1684, 0.0559], ["Ga", 0.3335, 0.5, 0.0544], ["Ga", 0.4999, 0.8336, 0.0555], ["Ga", 0.5004, 0.3338, 0.0565], ["Ga", 0.6668, 0.6667, 0.0565], ["Ga", 0.8338, 0.0008, 0.0562], ["Ga", 0.667, 0.167, 0.0563], ["Ga", 0.8329, 0.5003, 0.055], ["Ga", 0.9981, 0.8344, 0.0569], ["Ga", 0.0005, 0.334, 0.0545], ["N", 0.0, 0.5, 0.0698], ["N", 0.1667, 0.8333, 0.0698], ["N", 0.0, 0.0, 0.0698], ["N", 0.1667, 0.3333, 0.0698], ["N", 0.3333, 0.6667, 0.0698], ["N", 0.3333, 0.1667, 0.0698], ["N", 0.5, 0.5, 0.0698], ["N", 0.6667, 0.8333, 0.0698], ["N", 0.5, 0.0, 0.0698], ["N", 0.6667, 0.3333, 0.0698], ["N", 0.8333, 0.6667, 0.0698], ["N", 0.8333, 0.1667, 0.0698], ["Ga", 0.0, 0.5, 0.1121], ["Ga", 0.1667, 0.8333, 0.1121], ["Ga", 0.0, 0.0, 0.1121], ["Ga", 0.1667, 0.3333, 0.1121], ["Ga", 0.3333, 0.6667, 0.1121], ["Ga", 0.3333, 0.1667, 0.1121], ["Ga", 0.5, 0.5, 0.1121], ["Ga", 0.6667, 0.8333, 0.1121], ["Ga", 0.5, 0.0, 0.1121], ["Ga", 0.6667, 0.3333, 0.1121], ["Ga", 0.8333, 0.6667, 0.1121], ["Ga", 0.8333, 0.1667, 0.1121], ["N", 0.1667, 0.6667, 0.1259], ["N", 0.3333, 1.0, 0.1259], ["N", 0.1667, 0.1667, 0.1259], ["N", 0.3333, 0.5, 0.1259], ["N", 0.5, 0.8333, 0.1259], ["N", 0.5, 0.3333, 0.1259], ["N", 0.6667, 0.6667, 0.1259], ["N", 0.8333, 1.0, 0.1259], ["N", 0.6667, 0.1667, 0.1259], ["N", 0.8333, 0.5, 0.1259], ["N", 0.0, 0.8333, 0.1259], ["N", 1.0, 0.3333, 0.1259], ["Ga", 0.1667, 0.6667, 0.1681], ["Ga", 0.3333, 1.0, 0.1681], ["Ga", 0.1667, 0.1667, 0.1681], ["Ga", 0.3333, 0.5, 0.1681], ["Ga", 0.5, 0.8333, 0.1681], ["Ga", 0.5, 0.3333, 0.1681], ["Ga", 0.6667, 0.6667, 0.1681], ["Ga", 0.8333, 1.0, 0.1681], ["Ga", 0.6667, 0.1667, 0.1681], ["Ga", 0.8333, 0.5, 0.1681], ["Ga", 0.0, 0.8333, 0.1681], ["Ga", 1.0, 0.3333, 0.1681], ["N", 0.0, 0.5, 0.1819], ["N", 0.1667, 0.8333, 0.1819], ["N", 0.0, 0.0, 0.1819], ["N", 0.1667, 0.3333, 0.1819], ["N", 0.3333, 0.6667, 0.1819], ["N", 0.3333, 0.1667, 0.1819], ["N", 0.5, 0.5, 0.1819], ["N", 0.6667, 0.8333, 0.1819], ["N", 0.5, 0.0, 0.1819], ["N", 0.6667, 0.3333, 0.1819], ["N", 0.8333, 0.6667, 0.1819], ["N", 0.8333, 0.1667, 0.1819], ["Ga", 0.0, 0.5, 0.2242], ["Ga", 0.1667, 0.8333, 0.2242], ["Ga", 0.0, 0.0, 0.2242], ["Ga", 0.1667, 0.3333, 0.2242], ["Ga", 0.3333, 0.6667, 0.2242], ["Ga", 0.3333, 0.1667, 0.2242], ["Ga", 0.5, 0.5, 0.2242], ["Ga", 0.6667, 0.8333, 0.2242], ["Ga", 0.5, 0.0, 0.2242], ["Ga", 0.6667, 0.3333, 0.2242], ["Ga", 0.8333, 0.6667, 0.2242], ["Ga", 0.8333, 0.1667, 0.2242], ["N", 0.1667, 0.6667, 0.238], ["N", 0.3333, 1.0, 0.238], ["N", 0.1667, 0.1667, 0.238], ["N", 0.3333, 0.5, 0.238], ["N", 0.5, 0.8333, 0.238], ["N", 0.5, 0.3333, 0.238], ["N", 0.6667, 0.6667, 0.238], ["N", 0.8333, 1.0, 0.238], ["N", 0.6667, 0.1667, 0.238], ["N", 0.8333, 0.5, 0.238], ["N", 0.0, 0.8333, 0.238], ["N", 1.0, 0.3333, 0.238], ["H", 0.3333, 1.0, 0.26], ["H", 0.1667, 0.1667, 0.26], ["H", 0.3333, 0.5, 0.26], ["H", 0.5, 0.8333, 0.26], ["H", 0.6667, 0.6667, 0.26], ["H", 0.6667, 0.1667, 0.26], ["H", 0.8333, 0.5, 0.26], ["H", 0.0, 0.8333, 0.26], ["H", 1.0, 0.3333, 0.26], ["O", 0.8401, 0.624, 0.6432], ["O", 0.9093, 0.3392, 0.8499], ["O", 0.9818, 0.4647, 0.6467], ["O", 0.3588, 0.7015, 0.7402], ["O", 0.6263, 0.9073, 0.7651], ["Al", 0.3242, 0.5192, 0.6563], ["O", 0.1051, 0.5727, 0.8211], ["La", 0.9334, 0.6651, 0.7396], ["O", 0.8028, 0.1423, 0.9615], ["O", 0.4745, 0.0157, 0.9614], ["O", 0.6646, 0.824, 0.6434], ["O", 0.4795, 0.9634, 0.6444], ["O", 0.3074, 0.1024, 0.7894], ["La", 0.8527, 0.9438, 0.7475], ["O", 0.3324, 0.1554, 0.6467], ["O", 0.1083, 0.827, 0.8401], ["La", 0.3909, 0.5292, 0.9348], ["La", 0.7788, 0.7522, 0.6742], ["La", 0.7403, 0.5092, 0.9353], ["O", 0.6796, 0.8397, 0.707], ["O", 0.8687, 0.1779, 0.6433], ["O", 0.487, 0.4005, 0.787], ["O", 0.6343, 0.3005, 0.9609], ["La", 0.8543, 0.714, 0.8118], ["O", 0.168, 0.3456, 0.9564], ["La", 0.8268, 0.2995, 0.736], ["O", 0.8415, 0.0234, 0.8126], ["La", 0.9516, 0.316, 0.9315], ["Al", 0.2087, 0.7614, 0.8241], ["O", 0.0013, 0.5297, 0.8949], ["Al", 0.7296, 0.7779, 0.8866], ["O", 0.6682, 0.1165, 0.7099], ["O", 0.0831, 0.5587, 0.7303], ["O", 0.3516, 0.4292, 0.8371], ["O", 0.4243, 0.8983, 0.9002], ["O", 0.4269, 0.1685, 0.9126], ["La", 0.476, 0.9553, 0.7387], ["Al", 0.1847, 0.3412, 0.7103], ["O", 0.3322, 0.6911, 0.958], ["O", 0.8199, 0.4904, 0.6977], ["O", 0.9044, 0.5539, 0.7832], ["La", 0.6829, 0.0086, 0.6711], ["O", 0.1061, 0.8707, 0.9047], ["Al", 0.0471, 0.8817, 0.8702], ["La", 0.1798, 0.7225, 0.9218], ["O", 0.6398, 0.62, 0.9054], ["O", 0.8147, 0.4997, 0.8376], ["O", 0.3411, 0.3697, 0.8991], ["O", 0.3549, 0.7729, 0.8427], ["La", 0.5938, 0.2461, 0.8035], ["O", 0.8488, 0.3011, 0.7932], ["O", 0.2474, 0.227, 0.7001], ["La", 0.5002, 0.3366, 0.6744], ["La", 0.2309, 0.182, 0.8263], ["La", 0.195, 0.5337, 0.7746], ["O", 0.2725, 0.9902, 0.7362], ["O", 0.0268, 0.8736, 0.7733], ["La", 0.5327, 0.444, 0.8692], ["O", 0.1817, 0.832, 0.6444], ["O", 0.2555, 0.8204, 0.7878], ["O", 0.0867, 0.2849, 0.8139], ["Al", 0.8399, 0.4818, 0.6608], ["O", 0.6893, 0.8313, 0.9628], ["O", 0.5485, 0.5023, 0.9623], ["O", 0.171, 0.3683, 0.6431], ["O", 0.8247, 0.9113, 0.9123], ["O", 0.9362, 0.1793, 0.7576], ["O", 0.0146, 0.2918, 0.6963], ["O", 0.6086, 0.8271, 0.8727], ["O", 0.3222, 0.1625, 0.9633], ["Al", 0.0074, 0.3238, 0.6596], ["O", 0.7509, 0.7086, 0.7625], ["Al", 0.9252, 0.1909, 0.7958], ["La", 0.1887, 0.144, 0.9181], ["O", 0.9868, 0.5234, 0.9574], ["Al", 0.8521, 0.8668, 0.9473], ["Al", 0.4726, 0.5197, 0.8093], ["O", 0.4688, 0.5011, 0.646], ["La", 0.3819, 0.2552, 0.7473], ["O", 0.2796, 0.5178, 0.6927], ["Al", 0.9205, 0.4567, 0.8147], ["La", 0.6231, 0.9604, 0.9335], ["La", 0.586, 0.8629, 0.8132], ["Al", 0.4679, 0.1639, 0.9484], ["O", 0.3093, 0.8012, 0.6928], ["O", 0.2512, 0.3921, 0.7453], ["O", 0.8625, 0.72, 0.9603], ["La", 0.5297, 0.6336, 0.7421], ["O", 0.4555, 0.2328, 0.8447], ["O", 0.6842, 0.3391, 0.6458], ["O", 0.98, 0.9564, 0.6483], ["O", 0.6239, 0.6337, 0.8284], ["O", 0.3281, 0.668, 0.6418], ["La", 0.1665, 0.4489, 0.8602], ["Al", 0.2429, 0.6422, 0.7115], ["La", 0.8772, 0.097, 0.8651], ["O", 0.0979, 0.0611, 0.8666], ["O", 0.7055, 0.3835, 0.8905], ["Al", 0.2075, 0.9392, 0.7724], ["O", 0.0044, 0.0111, 0.9601], ["O", 0.7462, 0.1359, 0.9001], ["La", 0.1588, 0.9939, 0.681], ["O", 0.0506, 0.2605, 0.8938], ["O", 0.9548, 0.8526, 0.7085], ["O", 0.3122, 0.6235, 0.8947], ["O", 0.8635, 0.799, 0.8632], ["O", 0.5308, 0.4548, 0.7149], ["Al", 0.4285, 0.7779, 0.8764], ["La", 0.5407, 0.1218, 0.8763], ["Al", 0.3227, 0.8162, 0.656], ["O", 0.5799, 0.2077, 0.7551], ["O", 0.5938, 0.0668, 0.8296], ["O", 0.4243, 0.6238, 0.7901], ["Al", 0.8597, 0.443, 0.8706]]}, "definitions": "The barrier for holes is the channel's valence edge less the insulator's, and that for electrons is the insulator's conduction edge less the channel's. By our own rule, the glass's valence edge passes over one filled level for every 20 anions, which in oxides usually puts it 0.2 to 0.7 eV under the highest, and with nitrogen can put it further. Its conduction edge passes over up to as many empty levels that are spread over fewer than ten atoms.", "run_times": ["r²SCAN and HSE06 on the channel's crystal (4 atoms): 11 s on 16 vCPUs (Intel Xeon).", "melt, quench and vibrations of the glass with PET-MAD, 6 runs (100 atoms): 806 to 864 s each on 4 vCPUs (Intel Xeon).", "r²SCAN relaxation of the glass in the DFT code, 6 runs (100 atoms): 93 to 363 s each on 16 vCPUs (AMD EPYC, Intel Xeon).", "levels of the glass in the DFT code, once with HSE06 and twice with dielectric-dependent PBE0, 6 runs (100 atoms): 216 to 385 s each on 16 vCPUs (AMD EPYC).", "melt and quench of the insulator on the channel with PET-MAD, 10 runs (282 atoms): 1,189 to 6,987 s each on 16 vCPUs (AMD EPYC).", "r²SCAN relaxation of the stack in the DFT code, 10 runs (372 atoms): 440 to 746 s each on 16 vCPUs (AMD EPYC, Intel Xeon)."]}